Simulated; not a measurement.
{"formula": "Ag2CuGaSe4", "space_group": "I-4", "property": "optical response and colour of a metal", "method": {"name": "r²SCAN", "program": "dft", "known_error": "In our tests on 21 metals, its reflectance near 633 nm missed the measured one by 4 percentage points in the median, but by 19 to 28 in copper, TiN and AuAl₂, and in an earlier test by 38 in VN."}, "notes": ["The spectrum is that of independent particles, without local fields or spin–orbit coupling. The free electrons' damping isn't calculated, but taken as 0.1 eV. The transitions between bands are smeared by 0.1 eV, and their lifetimes, which would smooth peaks and dips, are left out.", "A reflectance is a flat surface's at normal incidence, and the colour is that of its mirror reflection in daylight. They and ε are means over polarisations. The film is free-standing and has that mean ε, and the sunlight is AM1.5G. The sphere is far smaller than the wavelength, and a value for a range is a mean over photon energy. The dip is the lowest clear local minimum from 390 to 750 nm, and its place is only rough.", "r²SCAN puts the filled d bands of Ag too high, so any transitions from them begin too low, in a true metal by some tenths of an eV.", "The lowest plasmon is taken as the first energy at which ε₁ rises through zero with an ε₂ under 2, or under 5 if that zero is sharp. The strongest peak of energy loss can lie far higher."], "structure": {"cell": {"a": 5.852, "c": 11.119}, "sites": [["Ag", "2a", 0, 0, 0], ["Ag", "2c", 0, 0.5, 0.25], ["Cu", "2b", 0, 0, 0.5], ["Ga", "2d", 0, 0.5, 0.75], ["Se", "8g", 0.22, 0.2468, 0.6234]], "relaxed_in": "r²SCAN", "starting_structure": "a calculated one from the Alexandria database"}, "values": {"unscreened_plasma_energy_of_free_electrons_eV": 2.87, "polarisation_of_plasmon_and_onset": "none, as they are those of the mean ε", "lowest_plasmon_eV": 1.95, "interband_onset_eV": null, "width_of_clear_window_above_plasmon_eV": 0.0, "reflectance_percent": {"450 nm": 14, "550 nm": 4, "633 nm": 15, "650 nm": 24}, "permittivity_at_633_nm": {"ε1": 0.08, "ε2": 1.1}, "dip_in_reflectance": {"wavelength_nm": 580, "reflectance_percent": 3}, "interband_ε2": {"0.5 eV": 35, "0.75 eV": 26, "1 eV": 9.9, "1.25 eV": 4.8, "1.5 eV": 2.4, "2 eV": 0.91, "3 eV": 1.6, "5 eV": 5.6}, "colour_CIELAB": {"L*": 30, "a*": 25, "b*": -23, "C*": 34}, "sunlight_absorbed_by_an_opaque_piece_percent": 56, "daylight_through_a_10_nm_film_percent": 91, "width_of_hyperbolic_range_eV": 0.0, "absorption_of_a_small_sphere_in_water_um2_per_um3": {"400 to 700 nm": 8.6, "700 to 1350 nm": 31}, "mean_interband_ε2_from_800_to_2500_nm": 14}, "ground_state": {"method": "r²SCAN", "program": "dft", "energy_above_hull_meV_per_atom": 57, "magnetic_order": "none"}, "notes_on_the_results": {"notes": ["With the transitions between bands, the lowest plasmon lies at 1.95 eV, where the mean ε₁ rises through zero and ε₂, with the free electrons' part, is 1.1. By axis, the lowest plasmons are: 1.95 eV across c and 1.94 eV along c.", "Up to 8 eV, the mean ε₂ of the transitions between bands has a local peak of 7.9 at 5.3 eV. It is already over 1 at 0.3 eV, the lowest energy that is looked at, so no onset is given. But it falls under 1 higher up. Counting only energies below 5 eV, it stays there longest from 1.96 eV, and that stretch ends at 2.88 eV. It is over 1 at the plasmon, so no clear window, in which it would stay under 1, opens there.", "Between 0.5 and 5 eV, a small sphere of it in water absorbs with its most prominent peak at 1.62 eV, where its cross-section for each volume is 80 μm² per μm³ and ε is −3.0 + 1.9i. The sphere's plasmon needs ε₁ near −3.5 and a small ε₂.", "From 7.55 eV to 7.66 eV, ε₁ is negative for one polarisation and positive for another. But to count as hyperbolic it has to be larger in size than ε₂ in both, and no such range is 0.05 eV wide. Within that stretch it comes nearest at 7.57 eV, where ε is −0.14 + 6.3i across c and 0.17 + 6.8i along c."]}, "run_times": {"this_property": ["r²SCAN single point with independent-particle optics (8 atoms, 432 k-points, 122 bands, k·p interpolation between the k-points): 1.8 min on 4 vCPUs (AMD EPYC)."]}}